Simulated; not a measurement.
{"formula": "SrCu2O2", "space_group": "I4_1/amd", "property": "relaxed structure and ground state", "method": {"name": "vdW-DF-cx", "program": "VASP 6.6.1", "in_general": "The crystal is relaxed with density functional theory in VASP, a plane-wave PAW code, using vdW-DF-cx, a nonlocal van der Waals functional, with spin. DFT starts from a learned potential's guess (PET-MAD or PET-OMat) where that lies near the starting structure, and from the starting structure too where the guess goes far. A few collinear magnetic orders are tried wherever a moment survives, and the relaxation keeps the starting symmetry unless such an order lowers it. All this is at 0 K, for perfectly ordered crystals, without zero-point energy, spin–orbit coupling or a Hubbard U. VASP gives the energies, forces and stresses, and our own optimiser moves the atoms and the cell, with the stress corrected for the finite cutoff."}, "structure": {"origin_choice": 2, "cell": {"a": 5.413, "c": 9.831}, "sites": [["Sr", "4a", 0, 0.75, 0.125], ["Cu", "8d", 0, 0, 0.5], ["O", "8e", 0, 0.25, 0.123]], "relaxed_in": "vdW-DF-cx", "starting_structure": "a calculated one from the Materials Project", "before_relaxation": {"space_group": "I4_1/amd", "origin_choice": 2, "cell": {"a": 5.451, "c": 9.829}, "sites": [["Sr", "4a", 0, 0.75, 0.125], ["Cu", "8d", 0, 0, 0.5], ["O", "8e", 0, 0.25, 0.1248]]}}, "values": {"volume_Å3_per_atom": 14.4, "density_g_per_cm3": 5.69, "formation_energy_eV_per_atom": -1.456, "band_gap_eV": 1.79, "least_direct_gap_eV": 1.79, "magnetic_order": "none"}, "notes_on_the_results": {"notes": ["Relaxed SrCu₂O₂: space group I4_1/amd, 10 atoms in the primitive cell, 14.40 Å³ per atom, 5.69 g/cm³", "Neighbours: Sr has 6 O (2 at 2.44 and 4 at 2.71 Å) [SrO₆ octahedron, uneven bonds]. Cu has 2 O at 1.84 Å (180° apart) and 2 Cu at 2.71 Å. O has 2 Cu at 1.84 Å (95° apart) and 3 Sr (1 at 2.44 and 2 at 2.71 Å). The shortest Sr–Cu distance is 3.27 Å and Sr–Sr 3.66 Å.", "Formation energy: −1.456 eV per atom, from fcc Sr (space group Fm-3m), fcc Cu (space group Fm-3m) and O₂ molecules.", "Magnetism: no moments survive from a start with parallel spins.", "Band gap (vdW-DF-cx): 1.79 eV, direct, at Γ."]}, "run_times": {"this_calculation": ["VASP, vdW-DF-cx single point, 2 runs (10 atoms): 36 s (32 k-points, spin-polarised, light settings) and 65 s (147 k-points) on 16 vCPUs (AMD EPYC).", "The learned potential PET-OMat, finite-difference Hessian to precondition DFT's relaxation (10 atoms): 7 s on 4 vCPUs (Intel Xeon).", "VASP, vdW-DF-cx relaxation (10 atoms, 32 k-points, 3 steps): 91 s on 16 vCPUs (Intel Xeon).", "VASP, vdW-DF-cx single point with band energies (10 atoms, 75 k-points, bands at 64 k-points): 1.7 min on 16 vCPUs (AMD EPYC).", "Together these used 79 vCPU-minutes."]}}